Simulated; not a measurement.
{"formula": "Zr3Al", "space_group": "Pm-3m", "property": "relaxed structure and ground state", "method": {"name": "B3LYP", "program": "dft", "in_general": "The crystal is relaxed with density functional theory in a plane-wave PAW code, using B3LYP, a hybrid functional that was fitted to molecules, with a fifth of exact exchange, with spin. DFT starts from a learned potential's guess (PET-MAD or PET-OMat) where that lies near the starting structure, and from the starting structure too where the guess goes far. A few collinear magnetic orders are tried wherever a moment survives, and the relaxation keeps the starting symmetry unless such an order lowers it. All this is at 0 K, for perfectly ordered crystals, without zero-point energy, spin–orbit coupling, a Hubbard U or long-range dispersion forces. Here r²SCAN relaxes each crystal first and searches its magnetic orders. B3LYP then relaxes it again on a coarser k-mesh, and its energy is corrected to the usual mesh by the change that r²SCAN shows between the two. In HSE06, where we tested it, that leaves an error of about 2 meV per atom in an insulator, and up to 20 in a metal. Where both functionals give a crystal no moments and a gap of over 0.15 eV, and r²SCAN shows that the coarser mesh displaces its structure, that is corrected in the same way."}, "notes": ["B3LYP began from r²SCAN's result, and ran on a coarser k-mesh. Its energy is corrected to the usual mesh by the change that r²SCAN shows between the two, which in a metal leaves it uncertain by 5 to 20 meV per atom."], "structure": {"cell": {"a": 4.407}, "sites": [["Zr", "3c", 0, 0.5, 0.5], ["Al", "1a", 0, 0, 0]], "relaxed_in": "B3LYP", "starting_structure": "a calculated one from the Materials Project", "before_relaxation": {"space_group": "Pm-3m", "cell": {"a": 4.377}, "sites": [["Zr", "3c", 0, 0.5, 0.5], ["Al", "1a", 0, 0, 0]]}}, "values": {"volume_Å3_per_atom": 21.4, "density_g_per_cm3": 5.83, "formation_energy_eV_per_atom": -0.291, "band_gap_eV": 0.0, "magnetic_order": "none"}, "notes_on_the_results": {"notes": ["Relaxed Zr₃Al: space group Pm-3m, 4 atoms in the primitive cell, 21.40 Å³ per atom, 5.83 g/cm³", "Neighbours: Zr has 8 Zr at 3.12 Å and 4 Al at 3.12 Å [cuboctahedron]. Al has 12 Zr at 3.12 Å [cuboctahedron].", "Formation energy: −0.291 eV per atom, from hcp Zr (space group P6_3/mmc) and fcc Al (space group Fm-3m).", "Magnetism: no moments. No lower state with moments came from a search in r²SCAN.", "r²SCAN had relaxed the crystal to 20.96 Å³ per atom.", "Band gap (B3LYP): none, so it is a metal."]}, "run_times": {"this_calculation": ["r²SCAN single point, 12 runs: from 4 s (4 atoms, 500 k-points, light settings) to 20 s (8 atoms, 216 k-points, spin-polarised, light settings) on 4 vCPUs, summing to 98 s.", "r²SCAN relaxation, 2 runs (4 atoms): 5 s (500 k-points, 5 steps) and 8 s (2,916 k-points, 4 steps) on 4 vCPUs (AMD EPYC).", "B3LYP relaxation (4 atoms, 256 k-points, 4 steps): 40 s on 16 vCPUs (AMD EPYC).", "Together these used 18 vCPU-minutes."]}}